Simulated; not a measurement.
{"formula": "Zr6GeTe2", "space_group": "P-62m", "property": "electric field gradients and quadrupole couplings", "method": {"name": "r²SCAN", "program": "dft", "known_error": "In our tests on 74 crystals, none a known magnet or with a U, 83 quadrupole couplings lay typically 10% from the measured ones, but small ones can be far off, and in four salts with nearly degenerate d orbitals Fe's Mössbauer splittings were mostly 1.6 to 3 times too large."}, "notes": ["The gradients are for atoms at rest. Vzz is the tensor's principal value of largest size. A coupling is the size of eQVzz/h, for the isotope's tabulated quadrupole moment Q (Stone, IAEA, INDC(NDS)-0833, 2021). A site's number counts its element's sites in the structure's order.", "Spin–orbit coupling is left out, which can move the gradients at and beside Te. In our tests it moved some heavy elements' by next to nothing, and Bi's in Bi₂Se₃ by over half.", "The gradients are those of the magnetic state, whose order, uneven filling of the orbitals or slight distortion can give a site a gradient or an asymmetry that the structure's symmetry forbids. Where it makes a site's atoms differ, the largest is given. An NQR line leaves out the hyperfine field of that order, which would split it."], "caution": "Some of these results are doubtful; see the notes after them.", "structure": {"cell": {"a": 7.612, "c": 3.901}, "sites": [["Zr", "3f", 0.4036, 0, 0], ["Zr", "3g", 0.7536, 0, 0.5], ["Ge", "1a", 0, 0, 0], ["Te", "2d", "1/3", "2/3", 0.5]], "relaxed_in": "r²SCAN", "starting_structure": "a guess, made by putting other elements into another crystal's structure, and relaxing or resizing it with learned potentials"}, "values": {"sites": {"Zr1": {"Vzz_1e21_V_per_m2": -7.31, "asymmetry": 0.75, "isotope": "91Zr", "quadrupole_coupling_size_MHz": 31.1, "highest_NQR_line_MHz": 8.57}, "Zr2": {"Vzz_1e21_V_per_m2": -1.14, "asymmetry": 0.53, "isotope": "91Zr", "quadrupole_coupling_size_MHz": 4.85, "highest_NQR_line_MHz": 1.39}, "Ge": {"Vzz_1e21_V_per_m2": -8.66, "asymmetry": 0.0, "Vzz_axis": "along c", "isotope": "73Ge", "quadrupole_coupling_size_MHz": 41.1, "highest_NQR_line_MHz": 6.84}, "Te": {"Vzz_1e21_V_per_m2": -0.72, "asymmetry": 0.0}}}, "ground_state": {"method": "r²SCAN", "program": "dft", "energy_above_hull_meV_per_atom": 38, "magnetic_order": "ferromagnetic"}, "notes_on_the_results": {"notes": ["By Löwdin's projections, Ge's p orbital along the axis of Vzz holds 1.08 electrons, and the two across it 1.07 each on average. These counts move charge from anions to cations, so they compare only between sites with like neighbours, and to about 0.03 electron. In our tests an imbalance of under 0.2 electron followed the gradient poorly.", "At Zr1, Zr2 and Te, a coarser mesh of k-points may change the gradient by up to a quarter, or by 0.04 × 10²¹ V/m² where it is small.", "The remaining notes are on the crystal's structure and ground state.", "DFT often gives a metal weak moments that the real one lacks, so this one's may not be real."]}, "run_times": {"this_property": ["r²SCAN single point with electric field gradients, 2 runs (9 atoms, spin-polarised): 53 s (1,296 k-points) and 76 s (2,541 k-points) on 16 vCPUs (AMD EPYC).", "r²SCAN single point (9 atoms, 637 k-points, spin-polarised): 2.1 min on 4 vCPUs (AMD EPYC).", "Together these used 43 vCPU-minutes."]}}